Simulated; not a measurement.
{"formula": "MnO", "space_group": "Fm-3m", "property": "the gap and the moments in a hybrid functional", "method": {"name": "a hybrid functional, starting from the crystal as relaxed in r²SCAN+U (U = 1.7 eV on Mn)", "program": "dft", "settings": {"hybrid": "PBE0"}, "run_in": "PBE0", "as_run": ["The DFT code calculated the crystal as relaxed in r²SCAN+U, with no atom moved and in its magnetic order, in PBE0, which has 25% exact exchange at every range, with the rest of exchange and correlation from PBE."], "in_general": "Bands and any moments are made self-consistent in the hybrid from the ground state's magnetic order, with atoms held and without spin–orbit coupling. The less a crystal screens, the more exact exchange it needs. In our tests against 125 nonmagnetic solids' measured gaps, HSE06 was mostly nearer where PBE0 gave under 5 eV, which averaged 0.5 too wide. PBE0 was nearer above. Beyond 6.5 eV both fell short. The DFT code gives the levels and the moments, and our own scripts find the band edges among them."}, "notes": ["The DFT code calculated the crystal as relaxed in r²SCAN+U, with no atom moved and in its magnetic order, in PBE0, which has 25% exact exchange at every range, with the rest of exchange and correlation from PBE."], "values": {"band_gap_by_PBE0_in_eV": 3.62}, "structure": {"cell": {"a": 4.442}, "sites": [["Mn", "4a", 0, 0, 0], ["O", "4b", 0.5, 0.5, 0.5]], "relaxed_in": "r²SCAN+U (U = 1.7 eV on Mn)", "starting_structure": "a measured one from the Crystallography Open Database"}, "notes_on_the_results": {"notes": ["Band gap (PBE0): 3.62 eV, indirect. The least direct gap is 4.30 eV. That is in the zone of the magnetic cell, which is twice as large as the crystal's primitive cell and folds its bands. r²SCAN+U's own gap is 2.09 eV, and its least direct gap is 2.70 eV.", "Moments in PBE0: Mn 4.26 (4.25 before) μB, with a net moment of 0.00 μB per formula unit."]}, "run_times": {"this_calculation": ["PBE0 single point with band energies (4 atoms, 196 k-points, bands at 4 k-points, spin-polarised): 58 s on 16 vCPUs (Intel Xeon)."]}}